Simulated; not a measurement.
{"formula": "Tl2BaThSe4", "space_group": "P2/m", "property": "refractive index and optical absorption", "method": {"name": "r²SCAN+rVV10 by independent particles, moved to HSE06's gap, without excitons, local fields, phonons or spin–orbit coupling", "program": "dft", "known_error": "In our tests on 54 crystals with direct gaps over 1.2 eV, it missed the refractive index measured below the gap by 3% on average, while Abbe numbers were about a quarter too high, and absorption near the edge was often only half the measured."}, "notes": ["If p, d or f levels of Tl form a band edge, spin–orbit coupling mixes them, which can brighten a weak or forbidden transition, though not one that parity forbids, and can shrink the spread between polarisations.", "The onsets share the error of HSE06's gap. In our tests on 150 semiconductors to which it gave 1 to 4 eV, HSE06 missed the measured gap by 0.3 eV on average, and was up to about 1 eV too narrow in ionic ones.", "Coordinates of k are in the reciprocal axes of the conventional cell.", "The remaining notes are on the crystal's structure and ground state.", "The gap in r²SCAN+rVV10 is typically 20 to 30% too narrow, by our tests.", "With spin–orbit coupling a gap in r²SCAN+rVV10 is usually too narrow, so it needn't be nearer the real one than the gap without."], "caution": "Some of these results are doubtful; see the notes after them.", "values": {"refractive_index_at_long_wavelengths": 2.65, "electronic_permittivity": 7.02, "refractive_index_at_589_nm": 2.94, "refractive_index_at_589_nm_by_polarisation": {"at 35° from a": 2.85, "along b": 2.91, "at 16° from c": 3.04}, "birefringence_at_long_wavelengths": 0.107, "birefringence_at_589_nm": 0.187, "abbe_number": null, "onset_of_direct_absorption_at_1_per_μm_eV": 2.4, "onset_above_band_gap_eV": 0.57, "onset_of_direct_absorption_at_10_per_μm_eV": 3.2, "direct_absorption_at_589_nm_per_μm": 0.17, "efficiency_of_an_ideal_solar_cell_0.5_μm_thick_by_direct_absorption_percent": 12.0}, "structure": {"cell": {"a": 7.858, "b": 4.441, "c": 7.979, "beta": 108.6}, "sites": [["Tl", "1a", 0, 0, 0], ["Tl", "1e", 0.5, 0.5, 0], ["Ba", "1f", 0, 0.5, 0.5], ["Th", "1g", 0.5, 0, 0.5], ["Se", "2m", 0.2731, 0, 0.7202], ["Se", "2n", 0.2857, 0.5, 0.2853]], "relaxed_in": "r²SCAN+rVV10", "starting_structure": "a calculated one from the Alexandria database"}, "ground_state": {"method": "r²SCAN+rVV10", "program": "dft", "energy_above_hull_meV_per_atom": 53, "magnetic_order": "none"}, "notes_on_the_results": {"notes": ["Every transition is moved up by 0.21 eV, which makes the least direct gap 1.83 eV, as in HSE06. That is also its band gap.", "The transition across r²SCAN+rVV10's least direct gap, at the zone-boundary point k = (0, 0, 0.5), is weak: its Kane energy 2|p|²/m is 0.17 eV, as a mean over polarisations. The first transition at that point whose mean Kane energy is 1 eV or more lies 1.32 eV higher.", "Direct absorption that is under 1 per μm, but can still matter in a thick piece, begins at the least direct gap of 1.83 eV.", "Some polarisation reaches 1 per μm at 2.36 eV, and at 2.84 eV all of them do, a spread of 0.48 eV. The first polarisation lies at 5° from c and the last at 29° from a, 74° apart.", "Up to 9 eV, the mean ε₂, smoothed by 0.1 eV, has a peak of 14 at 4.1 eV.", "Light of 589 nm lies above the direct gap, so the index there is the real part of a complex one, which we haven't tested and which can change fast with the wavelength. The mean index rises by 0.2588 from 656 to 486 nm, for an Abbe number of 7.5, which doesn't count, since the crystal absorbs at or near those wavelengths.", "Sunlight (AM1.5G) offers 18.9 mA/cm² above the band gap of 1.83 eV, of which a film 500 nm thick on a mirror, with no reflection at its front, absorbs 8.7. With only the radiative loss of a perfect absorber with that gap, a film's efficiency would be 12.0%.", "Spin–orbit coupling, which is left out, narrows the least direct gap by 0.11 eV, and may move the onsets by as much."]}, "run_times": {"this_property": ["HSE06 single point with band energies (8 atoms, 45 k-points, bands at 9 k-points): 22 s on 16 vCPUs (Intel Xeon).", "r²SCAN+rVV10 single point with independent-particle optics (8 atoms, 60 k-points, 30-point k-mesh for the optics, 119 bands, k·p interpolation between the k-points): 69 s on 4 vCPUs (Intel Xeon).", "r²SCAN+rVV10 single point with independent-particle optics (8 atoms, 60 k-points, 1 k-point for the optics, 34 empty bands): 51 s on 4 vCPUs (Intel Xeon).", "Together these used 14 vCPU-minutes."]}}